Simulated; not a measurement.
{"formula": "La3GeTe2", "space_group": "C2/c", "property": "orbital make-up of the electronic states", "method": {"name": "r²SCAN+rVV10, with Löwdin's projections of the states", "program": "our DFT code", "known_error": "In our tests on 61 crystals, our DFT code and VASP agreed within 0.05 eV on a centre and 1 point on a share nine times in ten, but another choice of orbitals often changes a share by 10 to 60% of itself, and typically moves a centre by 0.1 eV, or by 0.3 for an early metal's d and 0.7 for a metal's p."}, "notes": ["Our DFT code projects the states on free atoms' orbitals, made orthogonal by Löwdin's method, and our own script averages over energy, so counts and shares are approximate.", "A shell's centre is the mean energy of the middle 80% of its filled states, over all its element's atoms, and its marks are the means around their 10% and 90% points. Its count includes its share of the bonds, so a formally empty shell has one too.", "Energies are from the Fermi level, and states are counted down to −12 eV, or −17 for La 5d, Ge 4s, Ge 4p, Te 5s and Te 5p. A shell may have gaps between its marks, so its centre is a mean and needn't be a level. Weight in a distant band can pull a mark far out, and the centre too.", "Densities of states are of both spins, and are converged to about 5%, except beside narrow peaks and in dips. Those at the Fermi level are averaged over about 0.1 eV, so beside a steep edge they take in its tail.", "The rest of the states lies in shells that aren't named, such as most elements' outer s, or in no orbital, as between the atoms. Most metals' empty p shells aren't projected on, so their neighbours' counts and shares take in part of that weight.", "The d shell of La is wide enough to take in part of the neighbours' states, so its weight in the filled states and at the Fermi level can be too high.", "The f shell of La is empty in the free atom, so its count is mixed in from other states, and its weight in the filled states and at the Fermi level depends much on the projection.", "These states are calculated without spin–orbit coupling, which would split Te 5p."], "structure": {"cell": {"a": 7.909, "b": 13.56, "c": 7.802, "beta": 109.59}, "sites": [["La", "4c", 0.25, 0.25, 0], ["La", "8f", 0.2248, 0.0757, 0.4975], ["Ge", "4e", 0, 0.9124, 0.25], ["Te", "4e", 0, 0.2566, 0.25], ["Te", "4e", 0, 0.5821, 0.25]], "relaxed_in": "r²SCAN+rVV10", "starting_structure": "a calculated one from the Alexandria database"}, "values": {"filled_shells": {"La 5d": {"electrons_per_atom": 2.1, "centre_eV": null, "lower_mark_eV": null, "upper_mark_eV": -0.6}, "La 4f": {"electrons_per_atom": 0.2, "centre_eV": -2.02, "lower_mark_eV": -4.6, "upper_mark_eV": -0.3}, "Ge 4s": {"electrons_per_atom": 1.4, "centre_eV": -7.71, "lower_mark_eV": -7.9, "upper_mark_eV": -7.2}, "Ge 4p": {"electrons_per_atom": 3.1, "centre_eV": -1.46, "lower_mark_eV": -2.1, "upper_mark_eV": -1.0}, "Te 5s": {"electrons_per_atom": 1.6, "centre_eV": -11.97, "lower_mark_eV": -12.2, "upper_mark_eV": -11.8}, "Te 5p": {"electrons_per_atom": 4.4, "centre_eV": -3.7, "lower_mark_eV": -4.5, "upper_mark_eV": -2.9}}, "states_at_the_fermi_level_per_eV_per_atom": 0.36, "mean_states_per_eV_per_atom_in_ranges_from_the_fermi_level": {"−1.5 to 0 eV": 0.46, "−0.3 to 0 eV": 0.3, "0 to 0.3 eV": 0.45, "0 to 1.5 eV": 0.96}, "shares_at_the_fermi_level_percent": {"La 5d": 74, "La 4f": 11, "Ge 4p": 6, "Te 5p": 5, "the rest": 4}, "states_at_the_fermi_level_per_eV_per_atom_of_its_element": {"La 5d": 0.53, "La 4f": 0.081, "Ge 4s": 0.002, "Ge 4p": 0.13, "Te 5s": 0.002, "Te 5p": 0.05}}, "ground_state": {"method": "r²SCAN+rVV10", "program": "our DFT code", "energy_above_hull_meV_per_atom": 13, "magnetic_order": "none"}, "notes_on_the_results": {"notes": ["Part of La 5d lies far down, among the s bands, which pull its lower mark down to −7.7 eV, and can pull its centre too, which comes out at −2.70 eV, so neither is given as a value.", "Within 1.5 eV of the Fermi level the density of states, per eV and atom and averaged over about 0.1 eV, is highest (3.64) at the upper end of that range. Within 1.5 eV of the Fermi level it is lowest (0.079) at −0.80 eV.", "The remaining notes are on the crystal's structure and ground state.", "The crystal lies 13 meV per atom above another structure of this formula, one from Alexandria in space group Fddd."]}, "run_times": {"this_property": ["Our DFT code, r²SCAN+rVV10 single point with density of states (12 atoms, 180 k-points, 900-point k-mesh for the density of states): 2.7 min on 16 vCPUs (Intel Xeon)."]}}